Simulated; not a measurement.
{"formula": "La2Sn5Ge", "space_group": "I4mm", "property": "Mössbauer parameters", "of": {"nucleus": "119Sn"}, "method": {"name": "r²SCAN", "program": "dft", "known_error": "In our tests its isomer shifts missed 27 measured ones by 0.12 mm/s on average, and its splittings were typically a quarter off, and too large for tin(II)."}, "notes": ["The parameters are for atoms at rest. Velocities are for the γ ray of 23.87 keV. The splitting has the sign of eQVzz, for the excited level's tabulated quadrupole moment Q of −132 mb (Stone, IAEA, INDC(NDS)-0833, 2021). A site's number counts its element's sites in the structure's order.", "The isomer shift is against CaSnO₃ or SnO₂, from the density at the nucleus by a straight line that is fitted to the measured shifts of 27 sites. How well it ranks similar crystals hasn't been tested.", "Spin–orbit coupling is left out, which can move the gradients at and beside Sn. In our tests it moved some heavy elements' by next to nothing, and Bi's in Bi₂Se₃ by over half.", "The remaining notes are on the crystal's structure and ground state.", "r²SCAN puts grey tin, the reference for Sn, about 0.1 eV per atom too far below white tin, the metal (against the real difference in Mehl et al., arXiv:2010.07168). So a metal's formation energy can be about 0.1 eV too high for each Sn atom, as our fit to measured intermetallics also finds, with a wide scatter. That changes its energy above the hull only where elemental Sn is a competing phase."], "structure": {"cell": {"a": 6.66, "c": 9.773}, "sites": [["La", "4b", 0, 0.5, 0], ["Sn", "2a", 0, 0, -0.0026], ["Sn", "8c", 0.2409, 0.2409, 0.7502], ["Ge", "2a", 0, 0, 0.5441]], "relaxed_in": "r²SCAN", "starting_structure": "a calculated one from the Alexandria database"}, "values": {"sites": {"Sn1": {"isomer_shift_mm_per_s": 2.47, "quadrupole_splitting_mm_per_s": -1.55, "Vzz_1e21_V_per_m2": 18.7, "asymmetry": 0, "Vzz_axis": "along c"}, "Sn2": {"isomer_shift_mm_per_s": 2.46, "quadrupole_splitting_mm_per_s": -1.24, "Vzz_1e21_V_per_m2": 14.9, "asymmetry": 0.11, "Vzz_axis": "at right angles to c"}}, "mean_isomer_shift_mm_per_s": 2.46}, "ground_state": {"method": "r²SCAN", "program": "dft", "energy_above_hull_meV_per_atom": 39, "magnetic_order": "none"}, "notes_on_the_results": {"notes": ["By Löwdin's projections, Sn1's valence shell holds 1.51 s and 2.49 p electrons, of which the p orbital along the axis of Vzz holds 0.70 electrons, and the two across it 0.89 each on average; Sn2's valence shell holds 1.51 s and 2.48 p electrons, of which the p orbital along the axis of Vzz holds 0.72 electrons, and the two across it 0.88 each on average. These counts move charge from anions to cations, so they compare only between sites with like neighbours, and to about 0.03 electron. In our tests an imbalance of under 0.2 electron followed the gradient poorly. In a few test crystals an s electron was worth about +3.6 mm/s of shift, and a p electron −0.4."]}, "run_times": {"this_property": ["r²SCAN single point with electric field gradients (8 atoms, 2,025 k-points): 27 s on 16 vCPUs (AMD EPYC).", "r²SCAN single point with electric field gradients (8 atoms, 10×10×10 k-mesh): 47 s on 4 vCPUs (AMD EPYC).", "r²SCAN single point (8 atoms, 432 k-points): 35 s on 4 vCPUs (AMD EPYC).", "Together these used 13 vCPU-minutes."]}}